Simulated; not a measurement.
{"formula": "GdCuS2", "space_group": "P2_1/c", "property": "Mössbauer parameters", "of": {"nucleus": "155Gd"}, "method": {"name": "r²SCAN", "program": "dft", "known_error": "In our tests its isomer shifts missed 17 measured ones by 0.02 mm/s on average, of a range of 0.7."}, "notes": ["The parameters are for atoms at rest. Velocities are for the γ ray of 86.5 keV. The coupling is eQVzz, for the ground level's tabulated quadrupole moment Q of +1270 mb (Stone, IAEA, INDC(NDS)-0833, 2021).", "The isomer shift is against a source in SmPd₃, from the density at the nucleus by a straight line that is fitted to the measured shifts of 17 sites. Thirteen of those sites are in closely related silicides, and none is in an oxide. In our tests on three metals, Vzz was 0.4 to 1.6 times the measured one.", "Spin–orbit coupling is left out, which can move the gradients at and beside Gd. In our tests it moved some heavy elements' by next to nothing, and Bi's in Bi₂Se₃ by over half.", "The gradients are those of the magnetic state, whose order, uneven filling of the orbitals or slight distortion can give a site a gradient or an asymmetry that the structure's symmetry forbids.", "The remaining notes are on the crystal's structure and ground state.", "The gap in r²SCAN is typically 20 to 30% too narrow, by our tests.", "r²SCAN can choose the wrong magnetic order, or give one to a crystal that really has none."], "caution": "The crystal's structure or ground state is in some doubt; see the notes after the results.", "values": {"sites": {"Gd": {"isomer_shift_mm_per_s": 0.59, "quadrupole_coupling_mm_per_s": -4.44, "Vzz_1e21_V_per_m2": -10.1, "asymmetry": 0.36, "Vzz_axis": "at 37° to its shortest bond (to S)"}}}, "structure": {"cell": {"a": 6.417, "b": 7.047, "c": 6.761, "beta": 97.59}, "sites": [["Gd", "4e", 0.1924, 0.0505, 0.3019], ["Cu", "4e", 0.4188, 0.6579, 0.4464], ["S", "4e", 0.0789, 0.7268, 0.4975], ["S", "4e", 0.412, 0.1153, 0.7209]], "relaxed_in": "r²SCAN", "starting_structure": "a measured one from the Crystallography Open Database"}, "ground_state": {"method": "r²SCAN", "program": "dft", "energy_above_hull_meV_per_atom": 0, "magnetic_order": "antiferromagnetic", "kind_of_order_is_decided_in_this_method": false}, "notes_on_the_results": {"notes": ["No hyperfine field is given, since in our tests at Eu and Gd its contact part was 3 to 8 times the whole measured field.", "The remaining notes are on the crystal's structure and ground state.", "Learned potentials relaxed some other structures of this formula and put them higher, and DFT didn't calculate them, so one may still be lower.", "The magnetic order is undecided, since the lowest states are too close to rank with confidence.", "The gap depends on the order: in r²SCAN and on the same k-points, another state, with a net moment of 3.5 μB per formula unit, has a gap that is 0.09 eV narrower."]}, "run_times": {"this_property": ["r²SCAN single point with electric field gradients (16 atoms, 126 k-points, spin-polarised): 59 s on 16 vCPUs (AMD EPYC)."]}}